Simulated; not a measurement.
{"material": "RhGa", "space_group": "Pm-3m (221)", "method": "Plane-wave PAW DFT in our DFT code, on a perfect, fully ordered crystal, which may really be disordered, or stable only at another pressure or temperature. The main method, r²SCAN, relaxed it at 0 K within its space group, and searched its primitive cell for a lower electronic or magnetic state. Its Fermi surface is in r²SCAN, PBEsol, LAK (the meta-GGA of Lebeda, Aschebrock and Kümmel), HSE06 and r²SCAN with spin–orbit coupling, all from that structure and any moments, with no further search. Spin–orbit coupling is left out unless it's named. The interpolated bands were cut into sheets at a row of energies, for a thermal mean at 295 K, and Chambers's formula was summed over the electrons' semiclassical orbits on them, without magnetic breakdown. Except in any section on phonons, the scattering isn't calculated. Every state is assumed to have either the same mean free path λ or the same relaxation time, whose size then cancels from the weak-field Hall coefficient.", "definitions": "The Hall tensor R is that of E = (R B) × J, and is negative for electrons. Its mean is a third of its trace. The Hall density is 1/|eR|, from that mean, and counts the carriers only for a single round pocket. ρλ is the resistivity times an equal path, and its mean is that of the mean conductivity. The Hall mobility is the size of the mean R over the mean resistivity, so in an anisotropic metal it mixes directions. It's left out where the anisotropy is extreme, or puts it above the mobility for every choice of axes. The ballistic conductance is per area of the named plane. x lies along a, y in the plane of a and b, and z at right angles to both.", "tests": "Our tests, as shares of a Hall tensor's largest component (or of 0.5e-10 m³/C, if that is more), for assumed scattering: in the main method, finer meshes and sheets moved about 4,000 metals' tensors at 0 K by a median 0.3%, about one in 100 by over 10%, and the worst by 56%. Our own sum over the triangles stands in for the orbits where the usual sheets failed, where ρλ differs over tenfold between directions, or where the tensors at 0 and 295 K lie very far apart. In PBEsol, VASP with BoltzTraP2 repeated 131 cells of up to 8 atoms within a median 2.5% for equal paths and 5% for equal times, though a tenth were over about 20% off, and the worst 73%. The finer settings moved the mean transverse magnetoresistance at 100 T nm by a median 0.3% of itself and up to 20%, where it's over 0.001%. HSE06's k-mesh is twice as coarse as the others', and neither it nor the phonons' meshes were tested.", "lab_check": "Our Hall coefficients missed their lab check, which was fixed beforehand for equal paths. In 15 nonmagnetic compounds at room temperature, two of them silicides and none an aluminide, the main method's differed from the measured ones by a median 59%, with one sign wrong, and 5 of 14 elements' signs were wrong too. For equal times the compounds' differed by 57%, with no sign wrong. With the phonons' own scattering they differed by 39%, with no sign wrong, in the 14 that gave a value. Most of the measurements are of films or were read off figures, and three doubtful ones were left out. Other studies of three of our worst misses, which we looked for only afterwards, differ from those used by up to tenfold and lie nearer to ours, so these figures may overstate our errors up to twofold.", "series": ["The Ga–Rh system: Hall coefficients", "Crystals in Pm-3m with 1 Ga and 1 X in the primitive cell: Hall coefficients", "Crystals in Pm-3m with 1 Rh and 1 X in the primitive cell: Hall coefficients"], "doubts": ["Some of these results are doubtful; see the notes after them."], "with_the_phonons'_scattering": {"method": "The linearised Boltzmann equation was solved at 295 K, at each functional's own 0 K lattice and without spin–orbit coupling, with harmonic phonons and their couplings from density-functional perturbation theory. It leaves out thermal expansion, anharmonicity, defects and all other scattering. The mean free path is ρλ over the resistivity, averaged over three axes.", "by_method": {"r²SCAN": {"Hall_coefficient_1e-10_m3_C": 1.41, "resistivity_uohm_cm": 12.0, "mean_free_path_nm": 11.9, "Hall_mobility_cm2_V_s": 12.0, "cell_lengths_A": [3.003, 3.003, 3.003]}, "PBEsol": {"Hall_coefficient_1e-10_m3_C": 0.978, "resistivity_uohm_cm": 11.4, "mean_free_path_nm": 12.2, "Hall_mobility_cm2_V_s": 8.6, "cell_lengths_A": [2.995, 2.995, 2.995]}, "RPBE": {"Hall_coefficient_1e-10_m3_C": 0.771, "resistivity_uohm_cm": 14.5, "mean_free_path_nm": 9.86, "Hall_mobility_cm2_V_s": 5.3, "cell_lengths_A": [3.059, 3.059, 3.059]}}, "the_resistivity's_lab_check": "This method missed its lab check. At room temperature the main method differed from the measured phonon-limited resistivities of 10 compounds by a factor of 1.6 on average (7 too low). Studies of one compound can differ by 70%. It differed from 16 less certain values, most of which include defects' resistance, by a factor of 1.9 on average (15 too low)."}, "Hall_coefficient_at_295_K_for_assumed_scattering_1e-10_m3_C": {"r²SCAN": {"equal_mean_free_paths": -2.21, "equal_relaxation_times": 0.631}, "PBEsol": {"equal_mean_free_paths": -2.14, "equal_relaxation_times": 0.319}, "LAK": {"equal_mean_free_paths": -2.25, "equal_relaxation_times": 1.1}, "HSE06": {"equal_mean_free_paths": -2.42, "equal_relaxation_times": 0.748}, "r²SCAN with spin–orbit coupling": {"equal_mean_free_paths": -2.21, "equal_relaxation_times": 0.658}}, "its_mean_for_equal_paths": {"sign": "All 5 methods with a value have it negative, though they share that assumption.", "range_across_methods_1e-10_m3_C": 0.28, "as_percent_of_their_mean_size": 12.0, "equal_times_give_the_opposite_sign_in": ["r²SCAN", "PBEsol", "LAK", "HSE06", "r²SCAN with spin–orbit coupling"]}, "by_band_in_r²SCAN_for_equal_paths": {"about": "The bands near the Fermi level, upwards in energy, but for those with next to no part. Two that a screw axis sticks together on a face of the zone count as one.", "bands": [{"percent_of_the_conductivity": 50.7, "part_of_the_mean_Hall_coefficient_1e-10_m3_C": 0.794}, {"percent_of_the_conductivity": 49.3, "part_of_the_mean_Hall_coefficient_1e-10_m3_C": -3.0}]}, "magnetoresistance": {"about": "The rise of the resistivity in a field, in % and to no finer than 0.001, for equal paths. It depends only on the field times the path. A mean is over fields and currents along x, y and z. These values have no lab check.", "transverse_mean": {"r²SCAN": {"100 T nm": 0.48, "1000 T nm": 22.0}, "PBEsol": {"100 T nm": 0.47, "1000 T nm": 22.0}, "LAK": {"100 T nm": 0.48, "1000 T nm": 23.0}, "HSE06": {"100 T nm": 0.47, "1000 T nm": 22.0}, "r²SCAN with spin–orbit coupling": {"100 T nm": 0.46, "1000 T nm": 22.0}}, "longitudinal_mean": {"r²SCAN": {"100 T nm": 0.05, "1000 T nm": 1.2}, "PBEsol": {"100 T nm": 0.049, "1000 T nm": 1.2}, "LAK": {"100 T nm": 0.049, "1000 T nm": 1.2}, "HSE06": {"100 T nm": 0.046, "1000 T nm": 1.0}, "r²SCAN with spin–orbit coupling": {"100 T nm": 0.059, "1000 T nm": 1.3}}}, "Fermi_surface": {"r²SCAN": {"rho_lambda_1e-16_ohm_m2": 14.3, "mean_speed_1e5_m_s": 8.13, "ballistic_conductance_1e15_S_m2": {"(001)": 0.57, "(110)": 0.496, "(111)": 0.512}}, "PBEsol": {"rho_lambda_1e-16_ohm_m2": 13.9, "mean_speed_1e5_m_s": 7.83, "ballistic_conductance_1e15_S_m2": {"(001)": 0.583, "(110)": 0.511, "(111)": 0.526}}, "LAK": {"rho_lambda_1e-16_ohm_m2": 14.8, "mean_speed_1e5_m_s": 8.14, "ballistic_conductance_1e15_S_m2": {"(001)": 0.552, "(110)": 0.477, "(111)": 0.494}}, "HSE06": {"rho_lambda_1e-16_ohm_m2": 15.6, "mean_speed_1e5_m_s": 9.29, "ballistic_conductance_1e15_S_m2": {"(001)": 0.521, "(110)": 0.453, "(111)": 0.469}}, "r²SCAN with spin–orbit coupling": {"rho_lambda_1e-16_ohm_m2": 14.3, "mean_speed_1e5_m_s": 8.08, "ballistic_conductance_1e15_S_m2": {"(001)": 0.568, "(110)": 0.496, "(111)": 0.512}}}, "at_0_K": {"Hall_coefficient_1e-10_m3_C": {"r²SCAN": {"equal_mean_free_paths": -2.21, "equal_relaxation_times": 0.62}}, "largest_change_of_a_component_with_finer_meshes_and_sheets_in_r²SCAN": {"equal_mean_free_paths": {"1e-10_m3_C": 0.001, "percent_of_the_largest_component": 0.1}, "equal_relaxation_times": {"1e-10_m3_C": 0.002, "percent_of_the_largest_component": 0.4}}}, "copper_calculated_likewise": {"Hall_coefficient_at_295_K_1e-10_m3_C": {"with_the_phonons'_scattering": {"r²SCAN": -0.399, "PBEsol": -0.389, "RPBE": -0.477}, "equal_mean_free_paths": {"r²SCAN": -0.357, "PBEsol": -0.358, "LAK": -0.35, "HSE06": -0.375}, "equal_relaxation_times": {"r²SCAN": -0.452, "PBEsol": -0.453, "LAK": -0.444, "HSE06": -0.472}}, "transverse_magnetoresistance_at_100_T_nm_percent": {"r²SCAN": 0.027, "PBEsol": 0.027, "LAK": 0.027, "HSE06": 0.028}}, "structure_in_r²SCAN": {"conventional_cell": {"lengths_A": [3.003, 3.003, 3.003], "angles_deg": [90.0, 90.0, 90.0]}, "primitive_vectors_A": [[3.003, 0.0, 0.0], [0.0, 3.003, 0.0], [0.0, 0.0, 3.003]], "fractional_sites": [["Rh", 0.0, 0.0, 0.0], ["Ga", 0.5, 0.5, 0.5]]}, "notes_on_the_results": {"doubts": ["The mean Hall coefficient's sign depends on the scattering: r²SCAN's for equal paths is the opposite of that for equal times and the phonons' own scattering in r²SCAN, PBEsol and RPBE, and so may be wrong."]}, "run_times": ["r²SCAN relaxation of the crystal, with a search for lower electronic states, in our DFT code (2 atoms): 19 s on 32 vCPUs (AMD EPYC).", "r²SCAN Fermi sheets at 295 K, with their orbits in a magnetic field, in our DFT code (2 atoms): 18 s on 16 vCPUs (AMD EPYC).", "r²SCAN Fermi sheets at 0 K, with their orbits in a magnetic field, in our DFT code, 2 runs (2 atoms): 6 to 13 s each on 16 vCPUs (AMD EPYC, Intel Xeon).", "PBEsol Fermi sheets at 295 K, with their orbits in a magnetic field, in our DFT code (2 atoms): 35 s on 16 vCPUs (Intel Xeon).", "LAK Fermi sheets at 295 K, with their orbits in a magnetic field, in our DFT code (2 atoms): 51 s on 16 vCPUs (Intel Xeon).", "HSE06 Fermi sheets at 295 K, with their orbits in a magnetic field, in our DFT code (2 atoms): 45 s on 16 vCPUs (Intel Xeon).", "r²SCAN with spin–orbit coupling Fermi sheets at 295 K, with their orbits in a magnetic field, in our DFT code (2 atoms): 31 s on 16 vCPUs (AMD EPYC).", "r²SCAN phonons and their Hall coefficient, in our DFT code (2 atoms): 418 s on 32 vCPUs (AMD EPYC 9755).", "PBEsol relaxation of the crystal, with a search for lower electronic states, in our DFT code (2 atoms): 13 s on 32 vCPUs (AMD EPYC).", "PBEsol phonons and their Hall coefficient, in our DFT code (2 atoms): 188 s on 32 vCPUs (AMD EPYC).", "RPBE relaxation of the crystal, with a search for lower electronic states, in our DFT code (2 atoms): 11 s on 32 vCPUs (AMD EPYC).", "RPBE phonons and their Hall coefficient, in our DFT code (2 atoms): 341 s on 32 vCPUs (AMD EPYC)."]}